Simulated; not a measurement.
{"film": "RuAl", "face": "RuAl(100)", "precursor": "RuCl4", "co_reactants": ["Al(C2H5)3"], "about": "A calculated cycle of thermal atomic layer deposition (ALD), in growth on one face of the film itself, so it says nothing of nucleation on another material. Its values are calculated, and use a measurement only where they say so. The precursor and the process may never have been tried, and volatility wasn't calculated. * marks an adsorbed species, (g) a gas and (s) a solid. Formulas show which atoms are joined, and no multiple bonds.", "caveat": "In rev-vdW-DF2's tests of this slab with Cl, CO and an adatom, a finer k-mesh than the energies' moved an energy of adsorption by up to 0.02 eV (0.9%), a wider cell (where the site was the same) by 0.02 eV (0.9%), and more held layers by 0.02 eV (1.2%), where the percentages are of those energies' mean size.", "series": ["Thermal ALD on RuAl(100) with Al(C2H5)3, in which the metal's precursor changes", "Thermal ALD on RuAl(100) from RuCl4, in which the co-reactant changes", "Thermal ALD from RuCl4 and Al(C2H5)3, in which the film or its face changes"], "conditions": "RuCl4 at 10 Pa for 2 s, then Al(C2H5)3 at 100 Pa for 10 s, each followed by 5 s in vacuum. Single RuCl4 units are in equilibrium with larger molecules, which are taken to land as such units with no barrier. Single Al(C2H5)3 units are in equilibrium with larger molecules, which are taken to land as such units with no barrier.", "method": {"slab": "The slab was cut from the crystal at rev-vdW-DF2's lattice (a = 2.993 Å), and is 8.8 Å thick, with its lowest 57% of atoms held and Al outermost. In rev-vdW-DF2 it had the lowest surface energy of 8 endings of 5 low-index faces that aren't polar, each in its smallest cell, at chemical potentials midway between those of the film's equilibria with its two neighbouring solids.", "dft": "Plane-wave PAW DFT in our DFT code. Each adsorbed fragment and each step was calculated alone on a slab about 11 to 14 Å wide. Learned potentials proposed poses and paths, and rev-vdW-DF2 gave the structures and the adsorbates' harmonic vibrations. r²SCAN+rVV10, optB88-vdW and RPBE are single points on those. optB88-vdW is close kin to rev-vdW-DF2, so their agreement shows little. RPBE has no dispersion, and can leave a molecule unbound on those structures, which acts as a false barrier to its landing, so its kinetics means little for bulky precursors.", "network": "The steps were listed by rule: the loss of each ligand, the scissions of small fragments, chosen transfers of H and of ligands, and the ways to volatile products. A step outside that list may be faster. A metal complex or silane that any of our cycles doses is taken only in the pose in which it lands, even where a step makes it on the face. Some have a form that is lower by 0.2 to about 2 eV, so such a step can be far too slow. No step here joins C* to C2*, which can matter. The co-reactant by itself runs on all this cycle's steps, which depend on the precursor's ligands, so its own deposit, and whether growth counts as self-limited, can differ greatly between cycles on one face.", "rates": "Harmonic transition-state theory, on the adsorbates' own modes less a saddle's lowest, with those under 50 cm⁻¹ raised to that, and ideal gases with their full entropy. There's no tunnelling, and equivalent paths count once. Diffusion and a molecule's landing in its adsorbed state are assumed to have no barrier. An atom joins or leaves a solid, with no barrier, as a bare adatom. On a flat face a lone one usually lies well above the solid, so the last ligand may leave more easily at a real step or island. A metal atom can also do so with one of the face's O, as at a kink, and in a further run with one halogen. Either can give etching, which may or may not be real. Where DFT's layers of a compound film's own elements, or of Al or Zn, gather into islands, atoms also pass straight between those and the solids, which can speed etching as well as growth, though a step's values are a lone adatom's. Other atoms first have to leave theirs.", "simulation": "Our own mean-field rate equations, with 15 sites a nm² and nothing fitted to measurements, ran from the clean face for up to 100 cycles. Residues can go on building up for thousands, so even a growth that isn't marked as still changing may later fall, or stop. By-products never return, one with a metal, Si or B but no C or H leaves no faster than its vapour pressure in that functional allows (where it isn't also a reactant, and the calculated solids and 100 Pa of O2 can make it up; RPBE's is often many powers of ten above the others', and can give false etching), and the face keeps its structure. In a cycle, residues stay on top and block the face, and a solid that their chemical potentials favour is only noted. The precursor was also run by itself, on the steps that all its cycles on this face share, and once more with its metal's carbides, nitrides, oxides and phosphides free to grow and one atomic layer of the film within reach. Any carbon of its own can also become graphite, with no barrier, in a third such run, and in no other. In those three its own O, and its N except on a nitride, are crowded as its other fragments are. No other solid has a surface of its own, so the model can miss the growth of an oxide that ends a real window. The cycles ended sooner only where they repeated exactly, or were very slow to integrate. Any others are marked as still changing if their deposit varied by over 5% plus 0.005 atoms a nm² in the last 30, unless they swing. A swing's mean can depend on the time steps. The metal and each calculated compound of the film's two elements can grow, with no barrier to nucleation or to mixing, though a bare metal atom reaches a compound only through its pure solid, and one atomic layer of the earlier film can react in each cycle, or in the whole of a reactant's run by itself. Many windows rest on that depth. Bare foreign adatoms that are under 1e-20 a site name no solid, unless the face also holds islands of them, or bare carbon chains. A gas whose solids weren't calculated is assumed to have another halide's vapour pressure: RuCl3 takes RuI3's. In rev-vdW-DF2 at 300 °C, 37 pairs of one metal's like chlorides, bromides and iodides, of which at least one was under 100 Pa, differed by a mean 0.8 powers of ten (6% of the free energy of vaporisation), and Mo's and Rh's fluorides by up to 4.", "crowding": "A fragment's binding weakens as in DFT's layers of it, or of one with the same two or more atoms other than H, and steeply beyond the densest, which a small cell can make too sharp for a large ligand. Any other, and NH3, is raised by the layer's spreading pressure times its van der Waals footprint, and if it's volatile by at most its binding. Any attraction in DFT's layers is left out, unless single atoms gather into islands. A gas with a calculated vapour pressure counts as volatile above 1e-4 Pa, a sharp switch that can itself start or stop the growth. Only this cycle's own layers lend their curves, so another cycle on this face may crowd the same fragment differently. A molecule that may lie on top of the layer takes almost no room, so one that evaporates slowly can pile up past a layer. A metal complex's saddle is raised as its reactants are, and any other by the mean of its two sides. There are no hydrogen bonds between unlike species, so NH3 and H2O are hindered too much. In 5678 of our rev-vdW-DF2 calculations of a fragment or a saddle in a layer of another, made after this rule was chosen, the mean rise was 0.52 eV, and 0.80 eV by this rule, whose mean error was 0.50 eV (77% of the rises' mean size). 40% of those layers were of O, CO, Cl or F, and 75% on pure metals. A full layer can jam, since a step's products need their whole size in it, which can give a false lack of growth. Growth can be very sensitive to those sizes: making one residue 7% smaller cut one cycle's a hundredfold, and giving fragments that differ only in H their own sizes, in place of one, moved some onsets by over 200 K, in several functionals alike. The model also assumes that H crowds only H, that bare metal atoms crowd only each other, that a co-reactant's own O, N, halogen, Si, B, Al or Zn species crowd only each other (but for O beside a halide or oxide precursor), and that all the rest crowd each other. In DFT's layers those groups do crowd each other. The assumption stands in for a real layer's defects and for reactions on top of it, so the groups' amounts can add up to more than a real face holds. One further run has a single group."}, "checks_against_measurements": ["This model missed our pass mark against published processes (70% of each outcome right, and temperatures within 50 K, better than guessing their median and 75% in order). So did an earlier version, whose cases guided its changes. It ran at its own doses, on flat faces, and is fitted to no case, but wasn't built blind to any. Growth counted, self-limited or not, at any temperature that the paper tried, unless one foreign solid stayed favoured. The figures are rev-vdW-DF2's. Its new cases are too few for a pass. Of 6 processes that grew the metal, it grew it in 3, but all of those are just old cases with one more dose. In 6 that grew an oxide or a nitride, it grew no metal, but nothing else either. For 7 precursors, its temperatures of decomposition were a mean 219 K from the published ones (42% of the absolute temperature; +162 K with its sign), or 120 K (23%; +40 K) if their carbon can become graphite, against 85 K for guessing their median. Many of the published ones are only upper bounds, and one is disputed. On the old cases, which are no test of the changes, it grew the metal in 19 of the 24 that did (RPBE in 4, and rev-vdW-DF2 in 2 if every adsorbate crowds every other), and wrongly in 3 of the 11 that didn't. It was off by 78 K (16%; +58 K) in 18 lowest reported temperatures of growth, against 47 K for guessing, and by 267 K (50%; +255 K) in 8 of decomposition, or 126 K (24%; +37 K) with graphite, against 86 K. Temperatures outside 50 to 650 °C count as those ends, and without graphite 9 of the 15 precursors didn't decompose below 650 °C. Most of the processes that grew the metal burn the ligands of Ru, Rh or Ir, and none confirms the model's growth from a chloride, or of a silicide or an aluminide.", "Against the tabulated enthalpies of 26 whole reactions of 12 precursors (halides, carbonyls and RuO₄), for each molecule of precursor, the mean absolute error was 1.57 eV (47% of the mean size) in rev-vdW-DF2, 1.59 (47%) in r²SCAN+rVV10, 1.94 (57%) in optB88-vdW and 1.76 (52%) in RPBE. Every one was too far uphill in every method, so the methods' spread doesn't show this error. VASP repeated three of them in all but RPBE, and was a further 0.05 to 0.36 eV uphill (2% to 13% of the error). In rev-vdW-DF2, 93 differences between them of over 0.3 eV (5.1 on average) were 15% off, and 95% had the right sign. So rev-vdW-DF2 missed our pass mark (0.5 eV and 15%). For 3 that burn two precursors' ligands, the mean absolute error was 5.53 eV (8.9% of the mean size) in rev-vdW-DF2, 4.46 (7.1%) in r²SCAN+rVV10, 5.67 (9.1%) in optB88-vdW and 4.88 (7.8%) in RPBE. So rev-vdW-DF2 missed our pass mark (the same).", "Against 15 barriers of small molecules on Ru, Rh, Ir and NiAl, derived from measurements (three are those of functionals that match molecular beams, one of them RPBE), the mean absolute error was 0.41 eV (46% of the mean size) in rev-vdW-DF2, 0.50 (55%) in r²SCAN+rVV10, 0.35 (39%) in optB88-vdW and 0.16 (18%) in RPBE. On average rev-vdW-DF2 put the 7 from the gas 0.56 eV (77%) too low, the 5 splittings on the surface 0.29 eV (31%) too low and the 3 recombinations 0.28 eV (22%) too high. In rev-vdW-DF2, 29 differences between them of over 0.2 eV (0.87 on average) were 58% off, and 86% had the right sign. So rev-vdW-DF2 missed our pass mark (0.2 eV and 25%, with differences under 50% off and 85% right in sign). RPBE met it. Trends between faces are barely tested. No measured case had a halogen, a precursor or a large ligand, or was on Mo or a silicide.", "Against 9 binding energies of H, O and small molecules on Ru, Rh and Ir, derived from measurements, the mean absolute error was 0.33 eV (29% of the mean size) in rev-vdW-DF2, 0.49 (43%) in r²SCAN+rVV10, 0.33 (29%) in optB88-vdW and 0.29 (25%) in RPBE. In rev-vdW-DF2, all of them were too strong. RPBE's error is mostly that of NH₃ and two alkanes, which it binds too weakly or not at all. In rev-vdW-DF2, 7 differences between them of over 0.2 eV (0.61 on average) were 25% off, and 100% had the right sign. So rev-vdW-DF2 missed our pass mark (0.2 eV and 25%, with differences under 50% off and 85% right in sign). Trends between faces are barely tested. No measured case had a halogen, a precursor or a large ligand, or was on Mo or a compound."], "this_network": {"fragments": 39, "steps": {"with a saddle": 50, "with no saddle on their lowest proposed path": 4, "with an estimated top": 5, "dropped, since a fragment of theirs falls apart by itself": 1, "left out for want of a value": 1}, "layers": 11, "left_out": ["RuCl* + H* → Ru* + HCl*"]}, "how_steps_are_given": "Each functional's list is the reaction energy and the barrier (electronic, in eV), and log10 of the rate constant per second at 200, 300 and 400 °C. All are for the bare face, and count from reactants that lie apart, so crowding changes them. A rate is the constant times each reactant's coverage, and a landing's is for one site at its dose's pressure. The bonds and the prefactor are rev-vdW-DF2's, and the prefactor goes with the electronic barrier at 300 °C. The lists of fastest steps rank only scissions, chosen transfers and desorption, and not additions or most other reverse steps, which may be faster.", "cycle": {"simulation": "rev-vdW-DF2's at 150 °C", "outcome": "growth; the co-reactant by itself, from the clean face, goes on depositing its own metal", "its last cycle's balance for each Ru atom, to two figures, without traces but with side reactions, which an endless supply of gas can make huge": "4.2 Al(C2H5)3(g) + 0.29 [RuCl4]2(g) + 0.41 RuCl4(g) → 0.27 Ru2Al3(s) + 0.46 RuAl(s) + 2.9 Al(C2H5)2Cl(g) + 5.2 C2H4(g) + 1.6 C2H6(g) + 0.068 Cl2(g) + 1.3 H2(g) + 0.94 HCl(g)", "route": "One closed route along that cycle's net flows, for one unit of Ru2Al3. Others run beside it, so its net reaction needn't be the balance.", "net": {"reaction": "11 Al(C2H5)3(g) + [RuCl4]2(g) → Ru2Al3(s) + 8 Al(C2H5)2Cl(g) + 17/2 C2H4(g) + 17/2 C2H6(g)", "electronic energy, and free energy at 200, 300 and 400 °C with each gas at 1 bar, in eV": {"rev-vdW-DF2": [-14.65, -22.71, -24.3, -25.84], "r²SCAN+rVV10": [-14.72, -22.79, -24.37, -25.92], "optB88-vdW": [-14.03, -22.1, -23.69, -25.23], "RPBE": [-16.38, -24.44, -26.03, -27.57]}, "agreement": "The functionals agree on the sign at 300 °C, where they differ by up to 2.34 eV, or 10% of its mean size.", "by_other_methods": {"about": "Enthalpy at 298 K, partly from measurement. The gases and the solid's free atoms are in each method, in Gaussians, with rev-vdW-DF2's vibrations. The atoms condense by their elements' measured enthalpies of sublimation (CRC Handbook, 2000), and a compound forms from its elements in rev-vdW-DF2. It has no spin–orbit coupling, whose lowering of a heavy atom would put deposition further downhill. No rate or simulation uses it. Against the tabulated enthalpies of 12 reductions of gaseous halides and oxides by H₂, the mean absolute error was 0.46 eV (20% of the mean size) in ωB97M-V, 0.55 (23%) in ωB97M(2) and 0.35 (15%) in CCSD(T). So ωB97M-V missed our pass mark (0.5 eV and 15%). On the 26 reactions by which the slabs' methods were checked, the mean absolute error was 0.72 eV (21% of the mean size) in ωB97M-V, 0.85 (25%) in ωB97M(2) and 0.32 (9.4%) in CCSD(T). On the 3 that burn ligands, the mean absolute error was 1.68 eV (2.7% of the mean size) in ωB97M-V, 1.68 (2.7%) in ωB97M(2) and 0.32 (2.1%) in CCSD(T) (on the 1 that gave a value). No scored case had Rh or Ir.", "enthalpy_at_25_°C_eV": {"ωB97M-V": -16.72, "ωB97M(2)": -16.02}}}, "doses": [{"dose": "RuCl4", "sum": "[RuCl4]2(g) → 2 RuCl4*", "steps": [{"step": "[RuCl4]2(g) → 2 RuCl4*", "rev-vdW-DF2": [-12.57, 0.0, 2.1, 0.2, -1.2], "r²SCAN+rVV10": [-12.78, 0.0, 3.4, 1.9, 0.3], "optB88-vdW": [-12.77, 0.0, 2.2, 0.3, -1.1], "RPBE": [-10.73, 0.0, -6.8, -7.2, -7.4]}]}, {"dose": "Al(C2H5)3", "sum": "11 Al(C2H5)3(g) + 2 RuCl4* → Ru2Al3(s) + 8 Al(C2H5)2Cl(g) + 17/2 C2H4(g) + 17/2 C2H6(g)", "steps": [{"step": "Al(C2H5)3(g) → Al(C2H5)3*", "times": "11", "rev-vdW-DF2": [-1.69, 0.0, 4.9, 4.8, 4.8], "r²SCAN+rVV10": [-1.89, 0.0, 4.9, 4.8, 4.8], "optB88-vdW": [-1.69, 0.0, 4.9, 4.8, 4.8], "RPBE": [-0.3, 0.0, 1.1, 0.7, 0.5]}, {"step": "Al(C2H5)3* → Al(C2H5)2* + C2H5*", "times": "3", "rev-vdW-DF2": [0.29, 0.79, 5.4, 6.8, 7.8], "r²SCAN+rVV10": [0.48, 0.95, 3.7, 5.4, 6.6], "optB88-vdW": [0.25, 0.74, 5.9, 7.2, 8.2], "RPBE": [0.01, 0.7, 6.3, 7.6, 8.5], "bonds_at_the_saddle": "Al–C 3.75 Å", "log10_prefactor": 13.7}, {"step": "Al(C2H5)2* → Al(C2H5)* + C2H5*", "times": "3", "rev-vdW-DF2": [0.24, 0.5, 7.5, 8.4, 9.0], "r²SCAN+rVV10": [0.53, 0.82, 4.1, 5.6, 6.6], "optB88-vdW": [0.23, 0.45, 8.0, 8.8, 9.4], "RPBE": [0.19, 0.63, 6.2, 7.3, 8.1], "bonds_at_the_saddle": "Al–C 3.59 Å", "log10_prefactor": 12.8}, {"step": "RuCl4* → RuCl3* + Cl*", "times": "2", "rev-vdW-DF2": [-0.22, 0.53, 7.6, 8.6, 9.2], "r²SCAN+rVV10": [0.02, 0.57, 7.1, 8.2, 8.9], "optB88-vdW": [-0.29, 0.47, 8.2, 9.1, 9.7], "RPBE": [-0.48, 0.47, 8.2, 9.0, 9.7], "bonds_at_the_saddle": "Ru–Cl 3.03 Å", "log10_prefactor": 13.2}, {"step": "RuCl3* → RuCl2* + Cl*", "times": "2", "rev-vdW-DF2": [-0.58, 0.01, 12.2, 12.2, 12.3], "r²SCAN+rVV10": [-0.52, 0.05, 11.8, 11.9, 12.0], "optB88-vdW": [-0.6, 0.01, 12.3, 12.3, 12.3], "RPBE": [-0.74, 0.0, 12.5, 12.5, 12.5], "bonds_at_the_saddle": "Ru–Cl 3.19 Å", "log10_prefactor": 12.4}, {"step": "Al(C2H5)* → Al* + C2H5*", "times": "3", "rev-vdW-DF2": [-0.23, 0.14, 10.9, 11.1, 11.3], "r²SCAN+rVV10": [-0.06, 0.36, 8.5, 9.2, 9.6], "optB88-vdW": [-0.3, 0.06, 11.7, 11.8, 11.9], "RPBE": [-0.33, 0.2, 10.3, 10.6, 10.9], "bonds_at_the_saddle": "Al–C 3.08 Å", "log10_prefactor": 12.3}, {"step": "RuCl2* → RuCl* + Cl*", "times": "2", "rev-vdW-DF2": [-0.54, 0.31, 9.3, 9.9, 10.3], "r²SCAN+rVV10": [-0.35, 0.48, 7.6, 8.5, 9.1], "optB88-vdW": [-0.6, 0.27, 9.8, 10.3, 10.7], "RPBE": [-0.8, 0.27, 9.8, 10.3, 10.6], "bonds_at_the_saddle": "Ru–Cl 3.13 Å", "log10_prefactor": 12.7}, {"step": "RuCl* → Ru* + Cl*", "times": "2", "rev-vdW-DF2": [0.06, 0.56, 6.5, 7.5, 8.3], "r²SCAN+rVV10": [0.13, 0.62, 5.9, 7.0, 7.8], "optB88-vdW": [0.0, 0.53, 6.9, 7.8, 8.5], "RPBE": [0.06, 0.64, 5.6, 6.8, 7.6], "bonds_at_the_saddle": "Ru–Cl 3.09 Å", "log10_prefactor": 12.5}, {"step": "Al(C2H5)3* + Cl* → Al(C2H5)3Cl*", "times": "8", "note": "Its lowest proposed path had no saddle. Any further barrier is the height of a pose on that path over the lowest one.", "rev-vdW-DF2": [0.33, 0.33, 10.4, 11.0, 11.1], "r²SCAN+rVV10": [0.41, 0.41, 9.6, 10.5, 11.1], "optB88-vdW": [0.22, 0.22, 10.8, 11.0, 11.1], "RPBE": [0.07, 0.27, 8.8, 9.3, 9.6], "log10_prefactor": 13.9}, {"step": "Al(C2H5)3Cl* → Al(C2H5)2Cl* + C2H5*", "times": "8", "note": "Its lowest proposed path had no saddle. Any further barrier is the height of a pose on that path over the lowest one.", "rev-vdW-DF2": [-0.59, 0.0, 12.7, 12.3, 12.0], "r²SCAN+rVV10": [-0.6, 0.0, 13.0, 13.1, 12.7], "optB88-vdW": [-0.51, 0.0, 11.4, 11.2, 11.1], "RPBE": [-0.36, 0.29, 6.9, 7.5, 7.9], "log10_prefactor": 12.3}, {"step": "Al(C2H5)2Cl* → Al(C2H5)2Cl(g)", "times": "8", "rev-vdW-DF2": [1.95, 1.95, -1.6, 1.9, 4.3], "r²SCAN+rVV10": [2.12, 2.12, -3.3, 0.5, 3.1], "optB88-vdW": [1.99, 1.99, -1.9, 1.6, 4.1], "RPBE": [0.76, 0.76, 11.1, 12.4, 13.1], "log10_prefactor": 19.1}, {"step": "C2H5* → C2H4* + H*", "times": "17/2", "rev-vdW-DF2": [0.47, 1.22, 1.1, 3.2, 4.7], "r²SCAN+rVV10": [0.74, 1.33, 0.0, 2.3, 3.9], "optB88-vdW": [0.39, 1.21, 1.3, 3.4, 4.9], "RPBE": [0.5, 1.26, 0.7, 2.9, 4.4], "bonds_at_the_saddle": "C–H 2.02 Å", "log10_prefactor": 14.0}, {"step": "C2H5* + H* → C2H6*", "times": "17/2", "rev-vdW-DF2": [-0.05, 1.35, -1.5, 1.0, 2.8], "r²SCAN+rVV10": [-0.27, 1.17, 0.5, 2.7, 4.2], "optB88-vdW": [0.04, 1.53, -3.3, -0.5, 1.5], "RPBE": [-0.2, 1.51, -3.1, -0.3, 1.6], "bonds_at_the_saddle": "C–H 1.53 Å", "log10_prefactor": 12.9}, {"step": "C2H4* → C2H4(g)", "times": "17/2", "rev-vdW-DF2": [0.94, 0.94, 6.8, 8.5, 9.7], "r²SCAN+rVV10": [0.81, 0.81, 8.2, 9.6, 10.6], "optB88-vdW": [1.02, 1.02, 6.0, 7.8, 9.1], "RPBE": [0.5, 0.5, 11.5, 12.4, 12.9], "log10_prefactor": 16.8}, {"step": "C2H6* → C2H6(g)", "times": "17/2", "rev-vdW-DF2": [0.2, 0.2, 11.9, 12.1, 12.2], "r²SCAN+rVV10": [0.21, 0.21, 11.8, 12.0, 12.1], "optB88-vdW": [0.25, 0.25, 11.4, 11.7, 11.8], "RPBE": [-0.08, 0.0, 13.0, 13.1, 13.1], "log10_prefactor": 13.9}, {"step": "Ru* → Ru(s)", "times": "2", "reaction_energy_eV": {"rev-vdW-DF2": -1.54, "r²SCAN+rVV10": -1.83, "optB88-vdW": -1.37, "RPBE": -1.11}}, {"step": "Ru(s) + Al* → RuAl(s)", "times": "2", "reaction_energy_eV": {"rev-vdW-DF2": -2.03, "r²SCAN+rVV10": -2.45, "optB88-vdW": -1.98, "RPBE": -2.0}}, {"step": "2 RuAl(s) + Al* → Ru2Al3(s)", "reaction_energy_eV": {"rev-vdW-DF2": -1.61, "r²SCAN+rVV10": -2.03, "optB88-vdW": -1.53, "RPBE": -1.57}}]}]}, "competing_reactions": {"fastest_steps_of_each_reactant_and_ligand": {"RuCl4*": [{"step": "Al(C2H5)2* + RuCl4* → Al(C2H5)2Cl* + RuCl3*", "rev-vdW-DF2": [-0.77, 0.13, 11.1, 11.3, 11.5], "r²SCAN+rVV10": [-0.66, 0.28, 9.5, 10.0, 10.4], "optB88-vdW": [-0.82, 0.08, 11.6, 11.8, 11.9], "RPBE": [-0.79, 0.42, 8.0, 8.8, 9.3], "bonds_at_the_saddle": "Ru–Cl 2.73 Å, Al–Cl 2.63 Å", "log10_prefactor": 12.5}, {"step": "Al(C2H5)3* + RuCl4* → Al(C2H5)3Cl* + RuCl3*", "note": "Its top isn't a converged saddle, but is held where a learned potential's was.", "rev-vdW-DF2": [0.11, 0.36, 9.0, 9.7, 10.2], "r²SCAN+rVV10": [0.42, 0.55, 7.0, 8.1, 8.8], "optB88-vdW": [-0.06, 0.31, 9.6, 10.1, 10.5], "RPBE": [-0.41, 0.55, 7.0, 8.1, 8.8], "log10_prefactor": 12.9}, {"step": "RuCl4* + Al* → RuCl3* + AlCl*", "note": "Its top is the highest of several saddles.", "rev-vdW-DF2": [-0.12, 0.4, 8.4, 9.2, 9.7], "r²SCAN+rVV10": [0.09, 0.53, 7.1, 8.1, 8.7], "optB88-vdW": [-0.17, 0.37, 8.8, 9.4, 9.9], "RPBE": [-0.24, 0.61, 6.2, 7.3, 8.1], "bonds_at_the_saddle": "Ru–Cl 2.40 Å, Cl–Al 3.25 Å", "log10_prefactor": 12.7}, {"step": "RuCl4* → RuCl4(g)", "rev-vdW-DF2": [6.84, 6.84, -53.9, -41.4, -32.6], "r²SCAN+rVV10": [7.04, 7.04, -56.1, -43.2, -34.1], "optB88-vdW": [6.94, 6.94, -55.0, -42.3, -33.4], "RPBE": [5.5, 5.5, -39.6, -29.6, -22.6], "log10_prefactor": 18.7}], "Al(C2H5)3*": [{"step": "Al(C2H5)3* + RuCl4* → Al(C2H5)3Cl* + RuCl3*", "values": "as above"}, {"step": "Al(C2H5)3* → Al(C2H5)2* + C2H5*", "values": "as above"}, {"step": "Al(C2H5)3* → Al(C2H5)3(g)", "rev-vdW-DF2": [1.69, 1.69, 2.0, 5.0, 7.1], "r²SCAN+rVV10": [1.89, 1.89, -0.1, 3.2, 5.6], "optB88-vdW": [1.69, 1.69, 2.0, 5.0, 7.1], "RPBE": [0.3, 0.3, 13.0, 13.1, 13.1], "log10_prefactor": 19.9}], "C2H5*": [{"step": "C2H5* → C2H4* + H*", "values": "as above"}, {"step": "C2H5* → CH3CH* + H*", "rev-vdW-DF2": [0.83, 1.86, -5.5, -2.3, 0.0], "r²SCAN+rVV10": [1.1, 1.93, -6.2, -2.9, -0.5], "optB88-vdW": [0.76, 1.96, -6.5, -3.2, -0.8], "RPBE": [0.85, 2.0, -6.9, -3.4, -1.0], "bonds_at_the_saddle": "C–H 1.53 Å", "log10_prefactor": 14.1}, {"step": "C2H5* → CH2* + CH3*", "rev-vdW-DF2": [0.43, 2.32, -10.3, -6.1, -3.2], "r²SCAN+rVV10": [0.6, 2.43, -11.5, -7.1, -4.0], "optB88-vdW": [0.34, 2.29, -10.0, -5.8, -2.9], "RPBE": [0.4, 2.38, -11.0, -6.7, -3.6], "bonds_at_the_saddle": "C–C 2.31 Å", "log10_prefactor": 14.3}]}, "the_precursor_alone": {"about": "One dose and purge of the precursor on the clean face at 400 °C, in rev-vdW-DF2's simulation.", "gases_given_off_less_taken_up_per_nm2": {"Cl2(g)": 12, "RuCl4(g)": -8.4, "AlCl3(g)": 0.18, "RuCl3(g)": 0.031}, "left_on_each_nm2": {"Cl*": 6.7, "AlCl3*": 0.73}, "doubt": "For its gases to leave at 400 °C, the model's crowding has to weaken their binding: Cl2's by at least 3.4 eV. On a real face they may stay, or react in another way.", "one_of_its_routes": "RuCl4(g) → Ru(s) + 2 Cl2(g)", "steps": [{"step": "RuCl4(g) → RuCl4*", "rev-vdW-DF2": [-6.84, 0.0, 3.7, 3.7, 3.6], "r²SCAN+rVV10": [-7.04, 0.0, 3.3, 3.7, 3.6], "optB88-vdW": [-6.94, 0.0, 3.7, 3.7, 3.6], "RPBE": [-5.5, 0.0, 3.7, 3.7, 3.6]}, {"step": "RuCl4* → RuCl3* + Cl*", "values": "as above"}, {"step": "RuCl3* → RuCl2* + Cl*", "values": "as above"}, {"step": "RuCl2* → RuCl* + Cl*", "values": "as above"}, {"step": "RuCl* → Ru* + Cl*", "values": "as above"}, {"step": "2 Cl* → Cl2(g)", "times": "2", "note": "No minimum was found for Cl2*, whose pieces stand for it.", "rev-vdW-DF2": [5.58, 5.58, -44.2, -34.0, -26.8], "r²SCAN+rVV10": [5.79, 5.79, -46.3, -35.7, -28.3], "optB88-vdW": [5.75, 5.75, -46.0, -35.4, -28.1], "RPBE": [5.23, 5.23, -40.5, -30.9, -24.2], "log10_prefactor": 15.1}, {"step": "Ru* → Ru(s)", "values": "as above"}]}, "by_thermodynamics": {"about": "Each reactant's most favourable overall reaction by itself or with the film, whatever its rate, among the calculated solids and this network's gases, by rev-vdW-DF2's free energy at 300 °C.", "RuCl4": {"reaction": "4/3 RuAl(s) + RuCl4(g) → 4/3 AlCl3(s) + 7/3 Ru(s)", "electronic energy, and free energy at 200, 300 and 400 °C with each gas at 1 bar, in eV": {"rev-vdW-DF2": [-5.93, -4.76, -4.53, -4.3], "r²SCAN+rVV10": [-6.05, -4.88, -4.65, -4.42], "optB88-vdW": [-6.16, -4.99, -4.76, -4.54], "RPBE": [-4.02, -2.85, -2.62, -2.4]}, "agreement": "The functionals agree on the sign at 300 °C, where they differ by up to 2.14 eV, or 52% of its mean size."}, "Al(C2H5)3": {"reaction": "2 RuAl(s) + Al(C2H5)3(g) → Ru2Al3(s) + 9/4 C(s) + 15/4 CH4(g)", "electronic energy, and free energy at 200, 300 and 400 °C with each gas at 1 bar, in eV": {"rev-vdW-DF2": [-3.03, -4.48, -4.75, -5.01], "r²SCAN+rVV10": [-3.25, -4.7, -4.97, -5.23], "optB88-vdW": [-2.88, -4.33, -4.6, -4.86], "RPBE": [-2.92, -4.37, -4.64, -4.9]}, "agreement": "The functionals agree on the sign at 300 °C, where they differ by up to 0.37 eV, or 8% of its mean size."}}, "decomposition_in_the_gas": {"method": "Single points in Gaussian bases in our DFT code, on PBE0-D3(BJ) structures, for the single steps that a search with the learned potential OrbMol-v2 found likeliest. Saddles have transition-state theory's rates, and bonds that break without one a ceiling, from rejoining at every collision. The rates are for 10 Pa of the vapour in 100 Pa of N2, and are forward ones alone, so less is lost where the products rejoin. Surfaces, chains and routes of several steps aren't counted, and can be far faster. Against 5 measured rates of silanes' and aluminium alkyls' eliminations at high pressure, the rates were off by a mean factor of 18.1 in ωB97M-V, 19.8 in PBE0-D3(BJ) and 86.0 in r²SCAN-D4. As free-energy barriers, in ωB97M-V, 8 differences between them of over 0.2 eV (0.68 on average) were 29% off, and 100% had the right sign. So ωB97M-V missed our pass mark (tenfold, with differences under 50% off and 85% right in sign). No transition metal's rate was checked, nor the slowing at low pressure. These rates aren't in the simulation.", "RuCl4": {"fastest_at_400_°C": "RuCl4 → RuCl3 + Cl", "doubts": ["Some of these results are doubtful; see the notes after them."], "log10 of a ceiling on the calculated channels' forward rate per second at 200, 300 and 400 °C": {"ωB97M-V": [-10.2, -6.2, -3.5], "PBE0-D3(BJ)": [-10.6, -6.5, -3.8], "r²SCAN-D4": [-12.3, -7.9, -4.9], "ωB97M(2)": [-12.5, -8.1, -5.0], "CCSD(T)": [-9.8, -5.9, -3.2]}, "notes_on_the_results": {"doubts": ["The fastest channel, RuCl4 → RuCl3 + Cl, needs a change of spin, so its real rate may be lower by many powers of ten."]}}, "Al(C2H5)3": {"fastest_at_400_°C": "Al(C2H5)3 → AlH(C2H5)2 + C2H4", "log10 of the calculated channels' forward rate per second at 200, 300 and 400 °C": {"ωB97M-V": [-1.5, 1.0, 2.8], "PBE0-D3(BJ)": [-0.8, 1.6, 3.3], "r²SCAN-D4": [0.5, 2.6, 4.2], "ωB97M(2)": [-2.0, 0.6, 2.4], "CCSD(T)": [-1.8, 0.8, 2.6]}}}}, "simulated_growth": {"about": "Simulated every 25 °C. Growth is the metal's atoms a nm² in the last cycle, and counts from 0.15. It's unlimited, as in chemical vapour deposition, if it's over 30 or if a dose of the precursor by itself still deposits over a quarter as much after 200 to 1,900 s of it, on the shared steps, which lack any traps or routes that this cycle's add. That deposit may then still be changing, by tenfold or more. What one reactant deposits otherwise is named at about that share, and etching is a net loss of the metal. Such rates assume an endless supply of gas. Self-limited growth needn't be saturated, since the cycle may clear the residues that stop a reactant by itself. A window is where growth is self-limited, the metal's share of the deposit is within 9 at.% of the film's, the precursor doesn't go on depositing with its residues, and no foreign solid is named. One is named only if it's favoured at the end of every dose (in unlimited growth, of the precursor's), among the elements and the incomplete set of compounds, nearly all binary, that were calculated. The face also has to hold over one atom a nm² of each of its foreign elements, even if only in whole ligands, so a solid may be favoured within a window too. Of several, the one that gains most for each of its atoms is named, though another may be more stable. All four functionals put every checked deposition from a halide, a carbonyl or RuO4 too far uphill, by about half of its enthalpy's mean size, so a lack of growth, or etching, may be false even where they agree.", "doubt": "Any metal from the precursor by itself grows at this compound face's rates, though it would soon cover the face, so such growth may be false. RuCl3 (which is assumed to be as volatile as RuI3) leaves as fast as its vapour pressure in the model allows at 400 to 600 °C in rev-vdW-DF2; 350 to 600 °C in r²SCAN+rVV10; 425 to 650 °C in optB88-vdW. That rate is an upper bound, and the pressure can be several powers of ten off, so any etching, onset or end of growth there is unsure. Each functional takes free RuCl4 at its own lowest spin, with 0 unpaired electrons in rev-vdW-DF2, but 4 in r²SCAN+rVV10. On the face they all began from rev-vdW-DF2's spin, so one that favours another may bind it too weakly, by up to several tenths of an eV. In rev-vdW-DF2 at 150 °C more of the metal goes into Ru2Al3 than into RuAl. It counts as the film because the whole deposit is within 9 at.% of its composition. In rev-vdW-DF2 at 175 to 400 °C a dose converts or removes nearly all of the main solid in the one layer within reach, so with a deeper reach it might go on.", "rev-vdW-DF2": {"outcomes": {"50 °C": "no growth of RuAl, with solid AlCl3 favoured", "75 to 100 °C": "no growth of RuAl", "125 °C": "no growth of RuAl; the co-reactant by itself, from the clean face, goes on depositing its own metal", "150 °C": "growth; the co-reactant by itself, from the clean face, goes on depositing its own metal", "175 °C": "growth, off the film's composition; a dose converts or removes nearly all of the main solid within reach, so the amounts may depend on that assumed depth; the co-reactant by itself, from the clean face, goes on depositing its own metal", "200 to 375 °C": "the cycles deposit an excess of the co-reactant's metal, off the film's composition; a dose converts or removes nearly all of the main solid within reach, so the amounts may depend on that assumed depth; the co-reactant by itself, from the clean face, goes on depositing its own metal", "400 to 475 °C": "unlimited growth, off the film's composition; a dose converts or removes nearly all of the main solid within reach, so the amounts may depend on that assumed depth; the co-reactant by itself, from the clean face, goes on depositing its own metal", "500 to 650 °C": "unlimited growth, off the film's composition; the co-reactant by itself, from the clean face, goes on depositing its own metal"}, "°C": [100, 150, 200, 250, 300, 350, 400], "Ru in a cycle": [0, 5.1, 9.1, 10, 11, 12, 17], "Al in a cycle": [0, 6.5, 140, 2000, 17000, 110000, 520000], "Ru from the precursor alone": [0, 0, 0.0052, 0.14, 0.86, 2.3, 6.3], "atoms from Al(C2H5)3 alone, in one dose after a long exposure of the clean face": [0.11, 6.7, 140, 2000, 17000, 110000, 520000], "at_125_°C_where_the_cycles_give_no_growth": {"left_on_each_nm2": {"RuCl4*": 3.8, "Al(C2H5)3Cl*": 2.0, "H*": 0.92}, "most_limiting_step": "Al(C2H5)3Cl* → Al(C2H5)2Cl* + C2H5*, in the dose and purge of Al(C2H5)3. Its barrier on the bare face is 0.00 eV. Made ten times faster both ways, it raises the growth a few cycles later from 0.0019 to 0.0085, the most of 19 tried that pile up no residue. Over the last 20 of 200 more cycles the mean growth is 0.0085 with that haste, and 0.0019 without."}}, "r²SCAN+rVV10": {"outcomes": {"50 °C": "no growth of RuAl, with solid AlCl3 favoured", "75 to 125 °C": "no growth of RuAl", "150 °C": "no growth of RuAl, with solid C favoured; the co-reactant by itself, from the clean face, goes on depositing its own metal", "175 to 200 °C": "growth, off the film's composition; the co-reactant by itself, from the clean face, goes on depositing its own metal", "225 to 275 °C": "the cycles deposit an excess of the co-reactant's metal, off the film's composition; the co-reactant by itself, from the clean face, goes on depositing its own metal", "300 to 650 °C": "the cycles deposit an excess of the co-reactant's metal, off the film's composition; a dose converts or removes nearly all of the main solid within reach, so the amounts may depend on that assumed depth; the co-reactant by itself, from the clean face, goes on depositing its own metal"}, "°C": [100, 150, 200, 250, 300, 350, 400], "Ru in a cycle": [0, 0, 5.1, 5.3, 6.3, 9.4, 10], "Al in a cycle": [0, 0, 10, 180, 2000, 15000, 86000], "Ru from the precursor alone": [0, 0, 0, 0, 0.01, 0.14, 0.78], "atoms from Al(C2H5)3 alone, in one dose after a long exposure of the clean face": [0, 0.42, 12, 190, 2000, 15000, 86000], "at_150_°C_where_the_cycles_give_no_growth": {"left_on_each_nm2": {"RuCl4*": 3.7, "Al(C2H5)3Cl*": 2.0, "H*": 0.12}, "most_limiting_step": "Al(C2H5)3Cl* → Al(C2H5)2Cl* + C2H5*, in the dose and purge of Al(C2H5)3. Its barrier on the bare face is 0.00 eV. Made ten times faster both ways, it raises the growth a few cycles later from 0.0033 to 0.019, the most of 13 tried that pile up no residue. Over the last 20 of 200 more cycles the mean growth is 0.019 with that haste, and 0.0033 without."}}, "optB88-vdW": {"outcomes": {"50 °C": "no growth of RuAl, with solid AlCl3 favoured", "75 to 100 °C": "no growth of RuAl", "125 °C": "no growth of RuAl; the co-reactant by itself, from the clean face, goes on depositing its own metal", "150 °C": "growth, off the film's composition; the co-reactant by itself, from the clean face, goes on depositing its own metal", "175 °C": "growth, off the film's composition; a dose converts or removes nearly all of the main solid within reach, so the amounts may depend on that assumed depth; the co-reactant by itself, from the clean face, goes on depositing its own metal", "200 to 375 °C": "the cycles deposit an excess of the co-reactant's metal, off the film's composition; a dose converts or removes nearly all of the main solid within reach, so the amounts may depend on that assumed depth; the co-reactant by itself, from the clean face, goes on depositing its own metal", "400 to 500 °C": "unlimited growth, off the film's composition; a dose converts or removes nearly all of the main solid within reach, so the amounts may depend on that assumed depth; the co-reactant by itself, from the clean face, goes on depositing its own metal", "525 to 650 °C": "unlimited growth, off the film's composition; the co-reactant by itself, from the clean face, goes on depositing its own metal"}, "°C": [100, 150, 200, 250, 300, 350, 400], "Ru in a cycle": [0, 4.5, 8.9, 11, 12, 13, 16], "Al in a cycle": [0, 2.9, 60, 1000, 9800, 66000, 350000], "Ru from the precursor alone": [0, 0, 0.0058, 0.14, 1.1, 2.1, 5.0], "atoms from Al(C2H5)3 alone, in one dose after a long exposure of the clean face": [0.016, 2.9, 68, 1000, 9800, 66000, 350000], "at_125_°C_where_the_cycles_give_no_growth": {"left_on_each_nm2": {"H*": 6.0, "RuCl4*": 3.9, "Al(C2H5)3Cl*": 2.0}, "most_limiting_step": "Al(C2H5)3Cl* → Al(C2H5)2Cl* + C2H5*, in the dose and purge of Al(C2H5)3. Its barrier on the bare face is 0.00 eV. Made ten times faster both ways, it raises the growth a few cycles later from 0.00076 to 0.0031, the most of 17 tried that pile up no residue. Over the last 20 of 200 more cycles the mean growth is 0.0031 with that haste, and 0.00075 without."}}, "RPBE": {"outcomes": {"50 °C": "no growth of RuAl, with solid AlCl3 favoured", "75 to 175 °C": "no growth of RuAl", "200 to 400 °C": "self-limited growth, off the film's composition", "425 to 650 °C": "unlimited growth, off the film's composition"}, "°C": [100, 150, 200, 250, 300, 350, 400], "Ru in a cycle": [0, 0.021, 1.8, 1.3, 1.2, 1.2, 1.3], "Al in a cycle": [0, 0, 0, 0, 0, 0, 0], "Ru from the precursor alone": [0, 0, 0.15, 0.036, -0.011, 0, 0.1], "at_175_°C_where_the_cycles_give_no_growth": {"left_on_each_nm2": {"Cl*": 5.9, "Al(C2H5)3Cl*": 2.0, "RuCl4*": 0.77}, "most_limiting_step": "2 Cl* → Cl2(g), in the dose and purge of RuCl4. Its barrier on the bare face is 5.23 eV. Made ten times faster both ways, it raises the growth a few cycles later from 0.15 to 0.46, the most of 4 tried that pile up no residue. Over the last 20 of 200 more cycles the mean growth is 0.46 with that haste, and 0.15 without."}}, "rev-vdW-DF2, if every adsorbate crowds every other": {"50 °C": "no growth of RuAl, with solid AlCl3 favoured", "75 to 100 °C": "no growth of RuAl", "125 to 225 °C": "no growth of RuAl; the co-reactant by itself, from the clean face, goes on depositing its own metal", "250 to 650 °C": "unlimited growth, off the film's composition; the co-reactant by itself, from the clean face, goes on depositing its own metal"}, "rev-vdW-DF2, if a metal atom can join or leave the film with one halogen, as at a kink": {"50 °C": "no growth of RuAl, with solid AlCl3 favoured", "75 to 100 °C": "no growth of RuAl", "125 °C": "no growth of RuAl; the co-reactant by itself, from the clean face, goes on depositing its own metal", "150 °C": "growth; a dose converts or removes nearly all of the main solid within reach, so the amounts may depend on that assumed depth; the co-reactant by itself, from the clean face, goes on depositing its own metal", "175 °C": "growth, off the film's composition; a dose converts or removes nearly all of the main solid within reach, so the amounts may depend on that assumed depth; the co-reactant by itself, from the clean face, goes on depositing its own metal", "200 to 350 °C": "the cycles deposit an excess of the co-reactant's metal, off the film's composition; a dose converts or removes nearly all of the main solid within reach, so the amounts may depend on that assumed depth; the co-reactant by itself, from the clean face, goes on depositing its own metal", "375 to 450 °C": "unlimited growth, off the film's composition; a dose converts or removes nearly all of the main solid within reach, so the amounts may depend on that assumed depth; the co-reactant by itself, from the clean face, goes on depositing its own metal", "475 to 650 °C": "unlimited growth, off the film's composition; the co-reactant by itself, from the clean face, goes on depositing its own metal"}}, "one_simulated_cycle": {"about": "Cycle 100 of rev-vdW-DF2's simulation at 150 °C, on each nm². Only the largest amounts are given.", "doses": [{"dose": "RuCl4", "gases_given_off_less_taken_up": {"HCl(g)": 4.8, "RuCl4(g)": -2.1, "[RuCl4]2(g)": -1.5, "H2(g)": 1.2, "C2H6(g)": 1.0, "Cl2(g)": 0.35, "C2H4(g)": 0.063}, "left_after_its_purge": {"H*": 11, "RuCl4*": 3.7}, "change_in_solids": {"RuAl(s)": 4.1, "Ru2Al3(s)": -1.4}}, {"dose": "Al(C2H5)3", "gases_given_off_less_taken_up": {"C2H4(g)": 26, "Al(C2H5)3(g)": -21, "Al(C2H5)2Cl(g)": 15, "C2H6(g)": 7.1, "H2(g)": 5.5}, "left_after_its_purge": {"H*": 19, "C2H5*": 1.1}, "change_in_solids": {"Ru2Al3(s)": 2.7, "RuAl(s)": -1.8, "RuAl2(s)": 0.083}}]}, "simulated_window_up_to_400_°C": {"rev-vdW-DF2": "none", "r²SCAN+rVV10": "none", "optB88-vdW": "none", "RPBE": "none", "agreement": "No functional has one.", "rev-vdW-DF2, if every adsorbate crowds every other": "none", "rev-vdW-DF2, if the steps whose tops weren't found have no barrier": "none", "rev-vdW-DF2, if a metal atom can join or leave the film with one halogen, as at a kink": "none", "self-limited growth, without the window's other conditions": {"rev-vdW-DF2": "none", "r²SCAN+rVV10": "none", "optB88-vdW": "none", "RPBE": "200 to 400 °C"}}}